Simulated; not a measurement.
{"formula": "AgScTiS4", "space_group": "Imma", "property": "electronic permittivity and Born charges", "method": {"name": "HSE06 perturbation theory, with the ions held, on the structure from r²SCAN", "program": "dft", "known_error": "In our tests of HSE06 on 19 crystals without moments, the electronic permittivity was typically 2% from the measured one, and at worst 35% too low."}, "notes": ["The indices and the reflectance, at normal incidence, hold well below the gap and above the vibrations, and the polarisability is by Clausius and Mossotti's relation. A single permittivity is a mean over directions, and the single index and the reflectance follow from the mean electronic permittivity. The principal indices are listed lowest first, and the birefringence is their spread.", "Tensors have x along a and y in the plane of a and b, and a Born tensor is that of the atom at its site's listed position, with a row for each direction of the field. An element's sites are numbered in the structure's order.", "The remaining notes are on the crystal's structure and ground state.", "r²SCAN puts Cu's and Ag's filled d levels too high, so such a compound's gap is typically 0.6 to 1.1 eV too narrow, and can close."], "caution": "Some of these results are doubtful; see the notes after them.", "values": {"electronic_permittivity": 8.92, "refractive_index": 2.99, "principal_refractive_indices": [2.873, 3.004, 3.078], "birefringence": 0.205, "reflectance_below_the_gap": 0.248, "electronic_polarisability_Å3_per_formula_unit": 25.0, "electronic_permittivity_tensor": [[9.47, 0, 0], [0, 8.25, 0], [0, 0, 9.03]], "born_charges_e": [{"site": "Ag", "mean": 1.04, "tensor": [[0.95, 0, 0], [0, 1.11, 0], [0, 0, 1.06]]}, {"site": "Sc", "mean": 3.68, "tensor": [[2.97, 0, 0], [0, 4.45, 1.94], [0, 2.66, 3.61]]}, {"site": "Ti", "mean": 5.85, "tensor": [[7.84, 0, 1.22], [0, 3.73, 0], [0.65, 0, 5.99]]}, {"site": "S1", "mean": -2.74, "tensor": [[-3.86, 0, 0], [0, -2.41, -0.57], [0, -0.22, -1.94]]}, {"site": "S2", "mean": -2.55, "tensor": [[-2.01, 0, -0.31], [0, -2.23, 0], [-0.67, 0, -3.39]]}]}, "structure": {"cell": {"a": 7.278, "b": 7.552, "c": 10.517}, "sites": [["Ag", "4e", 0, 0.25, 0.6302], ["Sc", "4a", 0, 0, 0], ["Ti", "4c", 0.25, 0.25, 0.25], ["S", "8h", 0, 0.0295, 0.2458], ["S", "8i", 0.2368, 0.25, 0.0192]], "relaxed_in": "r²SCAN", "starting_structure": "a calculated one from the Alexandria database"}, "ground_state": {"method": "r²SCAN", "program": "dft", "energy_above_hull_meV_per_atom": 0, "magnetic_order": "none"}, "notes_on_the_results": {"notes": ["The DFT code puts the error of ε∞ from its k-points at 0.29, or 3.3% of its mean, which is within the 5% that we allow.", "Where the gap without exact exchange is narrow or closed, as it is here, HSE06's electronic permittivity can be far off.", "The structure's stability wasn't tested in HSE06. In r²SCAN a vibration at Γ is imaginary, at 64i cm⁻¹."]}, "run_times": {"this_property": ["HSE06 single point (14 atoms, 3×3×3 k-mesh): 17 s on 16 vCPUs (AMD EPYC).", "HSE06 DFPT permittivity and Born charges with their ground state (14 atoms, 3×3×3 k-mesh, 6×6×6 k-mesh for the field's response in a reduced basis, 2×2×2 k-mesh for the exact exchange in that response): 30 min on 32 vCPUs (AMD EPYC).", "Together these used 16 vCPU-hours."]}}